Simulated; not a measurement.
{"formula": "Bi4O3(BO3)2", "space_group": "P2_1/c", "property": "the electronic and static permittivities, Born charges and optical vibrations at Γ", "method": {"name": "the dielectric response, starting from the crystal as relaxed in HSE06+D3", "program": "our DFT code", "run_in": "HSE06+D3", "by_quantity": ["birefringence: HSE06+D3, of the electrons alone, at long wavelengths; in size", "refractive index: HSE06+D3, of the electrons alone, at long wavelengths"], "in_general": "Perturbation theory gives the electronic permittivity and, except in most magnets, the Born charges. Where it can't take the ground state's functional, another stands in. Harmonic vibrations give the ions' part. Against measurements, r²SCAN's electronic permittivity was typically 5% off (HSE06's 2%), at worst 31% high or 66% low, and the top frequency 3%. Across 120 crystals, r²SCAN's static permittivity was typically 4% off below 20, and 21% above. Our DFT code gives the electrons' response and force constants. A repeat uses VASP. Our own scripts take slopes where runs give only forces or Berry phases, impose symmetry and sum rules, find the modes, and apply Gonze and Lee's formulas.", "caveats": ["Our DFT code calculated the response to a field and the vibrations at Γ by perturbation theory in HSE06+D3, for the relaxed crystal. The force constants come from a coarser k-mesh than usual, and are corrected by the change that r²SCAN shows between the two. The field's k-mesh was a little too coarse. So the response is corrected by two thirds of the change that r²SCAN shows from that mesh to a converged one, since HSE06's electronic permittivity changed by about that share in our tests.", "Those differ slightly, which adds to the error of any difference between the runs, and can by itself fail a check."]}, "structure": {"cell": {"a": 11.034, "b": 6.542, "c": 10.978, "beta": 91.05}, "sites": [["Bi", "4e", 0.0031, 0.0745, 0.1593], ["Bi", "4e", 0.1563, 0.5605, 0.0195], ["Bi", "4e", 0.3056, 0.0458, 0.9916], ["Bi", "4e", 0.4908, 0.0183, 0.3466], ["B", "4e", 0.2508, 0.2327, 0.7659], ["B", "4e", 0.2753, 0.745, 0.2456], ["O", "4e", 0.0002, 0.6017, 0.8933], ["O", "4e", 0.1164, 0.6016, 0.504], ["O", "4e", 0.1593, 0.6788, 0.2208], ["O", "4e", 0.1765, 0.2288, 0.8663], ["O", "4e", 0.212, 0.1853, 0.1577], ["O", "4e", 0.3129, 0.708, 0.8614], ["O", "4e", 0.3529, 0.7403, 0.6484], ["O", "4e", 0.364, 0.1537, 0.7834], ["O", "4e", 0.4225, 0.157, 0.5143]], "relaxed_in": "HSE06+D3", "starting_structure": "a measured one from the Crystallography Open Database"}, "values": {"electronic_permittivity": 4.78, "static_permittivity": 40.0, "refractive_index": 2.187, "birefringence": 0.035, "lowest_optical_vibration_at_Γ_in_cm⁻¹": 41, "highest_vibration_at_Γ_without_the_longitudinal_shift_in_cm⁻¹": 1362, "highest_vibration_at_Γ_with_the_longitudinal_shift_in_cm⁻¹": 1366}, "notes_on_the_results": {"notes": ["Our DFT code calculated the response to a field and the vibrations at Γ by perturbation theory in HSE06+D3, for the relaxed crystal. The force constants come from a coarser k-mesh than usual, and are corrected by the change that r²SCAN shows between the two. The field's k-mesh was a little too coarse. So the response is corrected by two thirds of the change that r²SCAN shows from that mesh to a converged one, since HSE06's electronic permittivity changed by about that share in our tests. Uncorrected, its mean is 4.72.", "Electronic permittivity ε∞, with the ions held: 4.69 along b, and from 4.82 to 4.84 in the plane of a and c, with a mean of 4.78. Well below the gap and above the vibrations, the mean gives a refractive index of 2.187, and the birefringence is 0.035.", "Born charges in e, as means over directions, with their range over an element's sites: Bi +4.43 to +4.81, B +2.25 to +2.26, O −2.79 to −2.37.", "Static permittivity, with the ions free and the cell held: 65.8 along b, and from 18.6 to 35.6 in the plane of a and c, with a mean of 40.0. Of the 35.2 that the ions add to the mean, 6.23 comes from the vibration at 60 cm⁻¹ (kinetic energy 79% Bi and 19% O), 3.95 from that at 164 cm⁻¹ (52% O and 40% Bi) and 3.29 from that at 50 cm⁻¹ (87% Bi and 12% O). The lowest vibration that adds 0.1 or more is at 43 cm⁻¹ (95% Bi), and adds 0.27. The polar vibrations' mean frequency, weighted by what each adds and taken over inverse squares, is 79 cm⁻¹.", "Optical vibrations at Γ, without the longitudinal shift, run from 41 to 1362 cm⁻¹, and number 177. The lowest one's kinetic energy is 93% Bi, and the highest one's 74% B and 26% O. With the field that a long polar wave brings, the highest frequency in any direction is 1366 cm⁻¹."]}, "run_times": {"this_calculation": ["Our DFT code, HSE06+D3 DFPT Γ-point phonons with their ground state (60 atoms, 8 k-points): 60 min on 32 vCPUs (AMD EPYC).", "Our DFT code, r²SCAN DFPT Γ-point phonons with their ground state, 2 runs (60 atoms): 3.9 min (12 k-points) and 7.6 min (8 k-points) on 16 vCPUs.", "Our DFT code, HSE06 single point (60 atoms, 4 k-points): 71 s on 16 vCPUs (AMD EPYC).", "Our DFT code, HSE06 DFPT permittivity and Born charges with their ground state (60 atoms, 4 k-points): 16 min on 32 vCPUs (AMD EPYC).", "Our DFT code, r²SCAN DFPT permittivity and Born charges with their ground state (60 atoms, 4 k-points): 3.2 min on 16 vCPUs (AMD EPYC).", "Our DFT code, r²SCAN DFPT permittivity and Born charges with their ground state (60 atoms, 12 k-points, further k-points of its own for the field's response): 47 s on 16 vCPUs (AMD EPYC).", "Together these used 45 vCPU-hours."]}}